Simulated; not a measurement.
{"formula": "KAg2SbS4", "space_group": "I-42m", "property": "each d shell's own U and V, and the gap and moments with them", "method": {"name": "linear response for U and V, starting from the crystal as relaxed in r²SCAN+rVV10", "program": "dft", "settings": {"element": "Ag"}, "run_in": "PBEsol+U+V", "as_run": ["Linear response in the DFT code, in PBEsol, gives this crystal no U. Ag has a full d shell, with every orbital at least 97% filled, and a full shell barely responds to a shift of its levels, so that a U from it would mean nothing."], "in_general": "U, the repulsion within a d shell, and V, that with the ligands' p shells, come from their occupations' response to shifted levels, self-consistently in PBEsol, on the ground state's structure and magnetic order. A U belongs to its functional and orbitals, here the 2+ ions'. Gaps missed measured ones by 0.7 eV on average. A 3d oxide's valence top can be falsely O p, as in LiCoO₂. The DFT code calculates the states, their responses and each U and V. Our own scripts take means, gaps and orbitals' shares from its outputs, and the middle of any V that it gives only as a range."}, "values": {"mean_U_by_linear_response_in_eV": null, "mean_V_to_the_ligands_by_linear_response_in_eV": null, "band_gap_by_PBEsol+U+V_in_eV": null, "largest_moment_of_an_atom_by_PBEsol+U+V_in_μB": null, "d_share_of_the_valence-band_top_by_PBEsol+U+V_in_%": null}, "structure": {"cell": {"a": 6.865, "c": 8.349}, "sites": [["K", "2a", 0, 0, 0], ["Ag", "4d", 0, 0.5, 0.25], ["Sb", "2b", 0, 0, 0.5], ["S", "8i", 0.1996, 0.1996, 0.3409]], "relaxed_in": "r²SCAN+rVV10", "starting_structure": "a measured one from the Crystallography Open Database"}, "notes_on_the_results": {"notes": ["Linear response in the DFT code, in PBEsol, gives this crystal no U. Ag has a full d shell, with every orbital at least 97% filled, and a full shell barely responds to a shift of its levels, so that a U from it would mean nothing."]}, "run_times": {"this_calculation": ["PBEsol+U+V ground state (8 atoms, 2×2×2 k-mesh): 4 s on 4 vCPUs (Intel Xeon)."]}}